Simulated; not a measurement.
{"formula": "CaCuAu", "space_group": "C2/m", "property": "Bader charges", "method": {"name": "r²SCAN, with Bader's analysis of the density", "program": "our DFT code", "known_error": "In our tests on over 100 crystals, our DFT code's and VASP's mean charges of an element differed by 0.01 e in the median, and by about 0.3 e at most, in perchlorates, where our DFT code's match a calculation with all the electrons."}, "notes": ["A Bader charge is not an oxidation state: in a salt it's usually smaller, and in an alloy it also counts how the atoms share the space.", "Our own script averages the atoms' charges, and gives any maximum of the density on a bond between two like atoms of a non-metal or metalloid to those atoms.", "Electrons between the atoms, as in an electride, count as an atom's unless the density has a maximum there.", "The values leave out spin–orbit coupling."], "values": {"mean_charges_e": {"Ca": 1.41, "Cu": -0.33, "Au": -1.08}, "mean_basin_volumes_Å3": {"Ca": 13.7, "Cu": 18.5, "Au": 28.2}}, "structure": {"cell": {"a": 10.467, "b": 4.427, "c": 7.064, "beta": 132.42}, "sites": [["Ca", "4i", 0.0471, 0, 0.2939], ["Cu", "4i", 0.3513, 0, 0.2963], ["Au", "4i", 0.3226, 0, 0.877]], "relaxed_in": "r²SCAN", "starting_structure": "a calculated one from the Alexandria database"}, "ground_state": {"method": "r²SCAN", "program": "our DFT code", "energy_above_hull_meV_per_atom": 73, "magnetic_order": "none"}, "run_times": {"this_property": ["Our DFT code, r²SCAN single point with Bader charges (6 atoms, 768 k-points): 34 s on 4 vCPUs (AMD EPYC)."]}}